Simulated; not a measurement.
{"material": "amorphous SiO₂/largely crystalline HfO₂ with an oxide layer of 50% Dy and 50% Ge", "family": "dipole layers between amorphous silica and largely crystalline hafnia", "design": {"dopant": "Ge", "codopant": "Dy", "share": 50}, "added_cations_1e14_per_cm2": {"Dy": 3.63, "Ge": 3.63}, "method": "Learned potentials made this structure. NEP89 quenched the two films, and PET-MAD relaxed them, and then, with every mass set to 25 u, melted the middle of the stack at 5000 K, held it at 3200 K for 4.5 ps, cooled it to 1400 K in 9 ps and then to 100 K, and relaxed it. r²SCAN in our DFT code at 500 eV (PAW, Γ point, dipole correction) then relaxed it for up to 12 steps, towards 0.12 eV/Å. Atoms tagged 0 stayed where the potentials put them, and those tagged 2 moved as one body. The undoped stacks' and crystalline oxides' values were calculated beforehand in our DFT code, with the same PAW files. A threshold shift is the vacuum step of a blank, which is the same stack with a layer of HfO₂, less this stack's. The learned potential is poor for open 4f shells, so it melted Y in place of Dy, and only the DFT relaxation tells the two apart. There Dy is trivalent, with its 4f electrons held in the core, so their levels are left out of the gap.", "check_against_measurements": "This method missed its check: for six elements, differences between mean shifts were 0.32 V off, where 0.25 was allowed and predicting no change gives 0.44. That supports a large change's direction, and not its size. The other quantities are unchecked. Measured with Dy alone, in other stacks: about −0.25 V from a 1 nm cap, of which an unknown share reached the interface (Van Elshocht et al., Journal of Vacuum Science and Technology B 27, 209, 2009). No measured shift was compared for Ge.", "limits": "There is no silicon channel, gate metal or fixed charge, and the layer was put at the interface by hand. The potentials have no explicit long-range electrostatics. PET-MAD's energies favour large dipoles more than r²SCAN's do, so it probably exaggerates differences between layers. The slab's free faces can set its gap. The melt's height is fixed by an assumed volume for each oxide, which the added thickness mostly repeats.", "note": "This is one small glass. Its step scatters from glass to glass by 0.6 to 1.2 V, depending on the layer, so only the mean of many is a prediction. A state's shares are as our DFT code divides it among the atoms, and another division would give other shares.", "caution": "Some of these results are doubtful; see the notes after them.", "zero_of_the_shifts": "The blank only adds HfO₂ to HfO₂, which should shift nothing, yet its vacuum step lies 0.26 ± 0.05 V from that of the stack with no layer, for an unknown cause. So the zero of these shifts is unsure by about that much, and those from the blank were mostly more negative than the measured ones. This layer's mean shift is negative from the blank and positive from the stack with no layer, so the calculation doesn't show which way it moves a threshold.", "threshold_shift_of_all_cells_V": {"mean": -0.188, "standard_error": 0.068, "cells": 127, "mean_from_the_stack_with_no_layer": 0.074}, "r2SCAN": {"vacuum_step_hafnia_less_silica_eV": -1.9, "slab_gap_eV": 3.931, "highest_filled_state_shares": {"Si": 0.01, "O": 0.95, "Hf": 0.01, "Ge": 0.0, "Dy": 0.02}, "lowest_empty_state_shares": {"Si": 0.0, "O": 0.39, "Hf": 0.61, "Ge": 0.0, "Dy": 0.0}, "threshold_shift_V": 0.105, "largest_force_left_eV_per_angstrom": 0.117, "dopants": {"Dy": {"effective_coordination_number": 4.64, "oxygen_bond_angstrom": 2.239, "share_of_its_oxygens_on_Si": 0.35, "share_of_its_oxygens_on_Hf": 0.47}, "Ge": {"effective_coordination_number": 4.56, "oxygen_bond_angstrom": 1.804, "share_of_its_oxygens_on_Si": 0.4, "share_of_its_oxygens_on_Hf": 0.33}}, "Si_O_Si_bridges": 42, "oxygens_on_one_Si": 12, "O_O_bonds": 0}, "structure_from_the_learned_potentials": {"cell_angstrom": [10.5, 10.5, 29.0], "elements": "Si O O Si O O Si O O O O O O O O O O O Si Si O Si O O O O Si Si O O Si O O Si Si O Si O Si Si O O O O Si Si O O O O O O O Si Si O O O Si Si Si O O Si O O O Si O O O Si O O O O Hf O O O O Hf O O O O Hf O O O O O O Hf O Hf O O Hf O O O O Hf Hf Hf Hf Hf O Hf Hf Hf Hf O Hf Hf Hf O Hf O O O O Hf O Hf O O O O O O O O O O Hf O O Hf O Hf O O O Ge Ge O O O Ge O O Dy O O O O Dy Dy Dy O O O Ge O", "tags": "0010011010001101100100001001101110110010011110000110110111001001011101011112112111121122221212222122122211212111212211221112211122121222112221121111111111111111111111", "positions_angstrom": [[9.808, 4.388, 5.981], [6.827, 3.411, 7.774], [9.802, 6.482, 11.944], [0.954, 9.727, 6.428], [6.502, 7.398, 5.432], [4.678, 6.662, 10.024], [2.93, 4.472, 9.133], [2.878, 5.903, 8.337], [8.709, 7.561, 9.757], [0.759, 0.532, 5.442], [5.803, 4.938, 5.984], [9.678, 7.114, 7.436], [0.056, 8.918, 15.999], [5.05, 9.837, 10.2], [9.866, 4.404, 7.595], [2.774, 7.157, 11.85], [9.526, 0.551, 12.308], [4.779, 7.23, 7.269], [6.358, 0.833, 6.416], [8.542, 0.892, 11.073], [8.28, 4.0, 5.586], [10.03, 7.358, 5.873], [0.396, 3.266, 5.488], [7.738, 0.859, 7.315], [6.539, 4.193, 10.266], [0.888, 8.255, 5.747], [6.811, 3.658, 6.178], [10.109, 7.15, 10.542], [3.176, 8.483, 9.028], [4.859, 0.7, 7.132], [10.486, 4.632, 9.067], [1.584, 8.966, 13.472], [4.732, 5.47, 12.583], [3.263, 0.778, 7.566], [5.857, 3.288, 9.062], [3.182, 4.678, 10.779], [3.914, 7.117, 8.612], [10.159, 9.804, 7.45], [5.722, 0.701, 10.772], [6.037, 6.415, 6.627], [4.265, 3.652, 8.593], [7.905, 1.524, 14.286], [5.927, 1.75, 9.53], [1.437, 3.824, 9.064], [3.901, 6.096, 11.355], [0.844, 1.93, 6.293], [7.196, 6.24, 7.786], [6.655, 10.052, 5.435], [10.175, 5.834, 5.306], [2.664, 9.765, 11.309], [0.408, 6.127, 9.563], [2.39, 1.992, 6.856], [0.572, 8.388, 10.943], [3.47, 9.803, 9.928], [7.415, 8.677, 5.829], [7.144, 0.115, 11.278], [9.278, 4.29, 10.097], [3.111, 0.707, 9.17], [9.21, 0.554, 7.962], [8.287, 7.394, 8.204], [9.161, 0.534, 13.913], [6.299, 2.237, 5.571], [8.869, 8.301, 5.185], [1.858, 8.521, 11.945], [10.222, 1.77, 7.493], [7.973, 4.766, 12.511], [8.142, 2.426, 11.3], [4.206, 7.244, 16.031], [7.6, 8.695, 7.472], [9.13, 0.566, 9.588], [2.43, 9.941, 7.096], [7.994, 3.994, 11.065], [5.933, 2.354, 18.994], [8.105, 0.215, 17.939], [6.251, 5.342, 20.116], [6.249, 8.97, 23.804], [6.474, 4.122, 18.199], [4.259, 10.475, 18.006], [2.751, 8.973, 23.806], [8.291, 3.142, 18.97], [1.006, 0.149, 18.1], [9.744, 9.403, 17.92], [5.031, 5.896, 15.764], [4.496, 6.567, 21.801], [2.908, 7.841, 19.894], [10.423, 1.195, 14.707], [4.494, 2.569, 23.378], [9.747, 6.531, 23.762], [0.998, 9.292, 21.992], [2.747, 3.718, 23.815], [8.004, 5.554, 18.051], [6.245, 1.276, 23.748], [5.59, 0.948, 15.89], [2.748, 10.407, 22.272], [0.99, 1.322, 21.793], [6.25, 10.408, 22.276], [4.493, 1.317, 21.792], [8.161, 6.562, 14.405], [9.749, 10.411, 22.278], [9.749, 8.975, 23.81], [9.788, 5.627, 20.079], [4.498, 9.29, 21.986], [7.998, 1.32, 21.796], [4.499, 7.823, 23.382], [1.104, 1.337, 19.692], [7.866, 1.286, 19.597], [0.995, 2.569, 23.382], [2.553, 3.991, 18.301], [6.242, 3.718, 23.805], [1.144, 6.652, 19.702], [7.862, 6.793, 19.663], [9.761, 4.364, 18.21], [8.0, 7.824, 23.383], [6.141, 7.748, 19.049], [6.246, 5.158, 22.281], [2.746, 5.159, 22.288], [4.5, 6.56, 19.5], [10.068, 3.655, 16.447], [0.998, 7.826, 23.387], [9.746, 1.279, 23.753], [5.169, 8.494, 15.677], [2.708, 10.489, 20.132], [5.612, 3.175, 14.032], [9.748, 5.161, 22.289], [8.001, 6.57, 21.8], [0.748, 2.962, 15.026], [9.737, 0.48, 20.088], [6.271, 0.096, 20.175], [7.998, 4.044, 21.995], [8.002, 9.292, 21.99], [0.867, 8.124, 18.386], [2.748, 6.53, 23.759], [6.861, 3.519, 16.304], [2.744, 1.276, 23.743], [0.997, 4.045, 22.0], [6.251, 6.528, 23.753], [2.613, 9.182, 18.322], [3.017, 2.44, 19.477], [4.493, 4.041, 21.99], [7.996, 2.572, 23.382], [9.745, 3.72, 23.815], [4.523, 1.101, 19.667], [0.625, 3.128, 19.078], [0.994, 6.572, 21.805], [0.017, 4.319, 13.76], [6.558, 2.192, 15.159], [9.522, 5.73, 13.468], [4.789, 1.445, 11.831], [8.263, 8.361, 16.696], [0.005, 7.029, 14.539], [1.534, 8.342, 15.124], [1.102, 5.434, 18.06], [2.706, 5.305, 20.118], [6.275, 5.296, 14.184], [9.022, 8.322, 19.406], [8.717, 9.491, 14.186], [4.487, 4.807, 18.265], [3.817, 7.482, 17.652], [3.381, 1.018, 15.822], [3.929, 3.134, 12.65], [6.277, 9.401, 17.235], [2.738, 7.062, 15.282], [2.58, 2.336, 14.127], [2.514, 9.539, 16.145], [9.104, 8.055, 15.144], [2.31, 2.841, 16.659]]}, "structure_after_r2SCAN": {"cell_angstrom": [10.5, 10.5, 29.0], "elements": "Si O O Si O O Si O O O O O O O O O O O Si Si O Si O O O O Si Si O O Si O O Si Si O Si O Si Si O O O O Si Si O O O O O O O Si Si O O O Si Si Si O O Si O O O Si O O O Si O O O O Hf O O O O Hf O O O O Hf O O O O O O Hf O Hf O O Hf O O O O Hf Hf Hf Hf Hf O Hf Hf Hf Hf O Hf Hf Hf O Hf O O O O Hf O Hf O O O O O O O O O O Hf O O Hf O Hf O O O Ge Ge O O O Ge O O Dy O O O O Dy Dy Dy O O O Ge O", "tags": "0010011010001101100100001001101110110010011110000110110111001001011101011112112111121122221212222122122211212111212211221112211122121222112221121111111111111111111111", "positions_angstrom": [[9.808, 4.388, 5.981], [6.827, 3.411, 7.774], [9.759, 6.494, 11.928], [0.954, 9.727, 6.428], [6.502, 7.398, 5.432], [4.684, 6.647, 10.008], [2.922, 4.465, 9.1], [2.878, 5.903, 8.337], [8.678, 7.532, 9.757], [0.759, 0.532, 5.442], [5.803, 4.938, 5.984], [9.678, 7.114, 7.436], [-0.125, 8.746, 15.813], [5.021, 9.762, 10.048], [9.866, 4.404, 7.595], [2.75, 7.097, 11.79], [9.463, 0.284, 12.228], [4.779, 7.23, 7.269], [6.358, 0.833, 6.416], [8.497, 0.738, 11.033], [8.28, 4.0, 5.586], [10.03, 7.358, 5.873], [0.396, 3.266, 5.488], [7.738, 0.859, 7.315], [6.558, 4.099, 10.262], [0.888, 8.255, 5.747], [6.811, 3.658, 6.178], [10.081, 7.108, 10.507], [3.1, 8.443, 9.005], [4.859, 0.7, 7.132], [10.493, 4.559, 9.058], [1.405, 8.82, 13.351], [4.733, 5.401, 12.519], [3.263, 0.778, 7.566], [5.847, 3.249, 9.041], [3.155, 4.657, 10.737], [3.914, 7.117, 8.612], [10.159, 9.804, 7.45], [5.678, 0.61, 10.668], [6.037, 6.415, 6.627], [4.265, 3.652, 8.593], [7.82, 1.28, 14.128], [5.912, 1.702, 9.472], [1.452, 3.777, 9.019], [3.895, 6.057, 11.325], [0.844, 1.93, 6.293], [7.196, 6.24, 7.786], [6.655, 10.052, 5.435], [10.175, 5.834, 5.306], [2.671, 9.708, 11.299], [0.369, 6.048, 9.566], [2.39, 1.992, 6.856], [0.578, 8.338, 10.802], [3.426, 9.764, 9.89], [7.415, 8.677, 5.829], [7.077, 0.001, 11.194], [9.317, 4.124, 10.08], [3.072, 0.692, 9.167], [9.21, 0.554, 7.962], [8.287, 7.394, 8.204], [9.056, 0.25, 13.812], [6.299, 2.237, 5.571], [8.869, 8.301, 5.185], [1.82, 8.449, 11.846], [10.222, 1.77, 7.493], [8.019, 4.609, 12.446], [8.143, 2.276, 11.287], [4.072, 7.0, 15.745], [7.6, 8.695, 7.472], [9.121, 0.485, 9.565], [2.43, 9.941, 7.096], [8.018, 3.835, 11.013], [5.741, 2.082, 18.65], [7.885, -0.042, 17.609], [6.064, 5.054, 19.767], [6.047, 8.658, 23.443], [6.266, 3.87, 17.882], [4.085, 10.218, 17.672], [2.549, 8.661, 23.445], [8.087, 2.877, 18.629], [0.854, -0.095, 17.78], [9.572, 9.188, 17.736], [4.926, 5.65, 15.594], [4.294, 6.255, 21.441], [2.708, 7.535, 19.588], [10.331, 0.907, 14.585], [4.292, 2.258, 23.017], [9.546, 6.219, 23.402], [0.796, 8.98, 21.632], [2.546, 3.406, 23.455], [7.804, 5.287, 17.703], [6.043, 0.965, 23.388], [5.39, 0.725, 15.564], [2.546, 10.095, 21.912], [0.788, 1.01, 21.432], [6.048, 10.096, 21.915], [4.292, 1.005, 21.432], [8.123, 6.314, 14.308], [9.547, 10.099, 21.918], [9.547, 8.663, 23.45], [9.586, 5.308, 19.737], [4.297, 8.978, 21.626], [7.796, 1.009, 21.436], [4.298, 7.512, 23.022], [0.928, 1.083, 19.344], [7.652, 1.027, 19.246], [0.793, 2.257, 23.022], [2.339, 3.725, 17.979], [6.041, 3.406, 23.445], [0.918, 6.373, 19.355], [7.683, 6.518, 19.317], [9.55, 4.093, 17.856], [7.799, 7.512, 23.022], [5.96, 7.478, 18.76], [6.044, 4.846, 21.921], [2.544, 4.847, 21.928], [4.297, 6.276, 19.171], [9.863, 3.414, 16.091], [0.796, 7.514, 23.027], [9.544, 0.967, 23.393], [5.026, 8.249, 15.37], [2.527, 10.208, 19.795], [5.562, 2.982, 13.723], [9.546, 4.849, 21.928], [7.799, 6.258, 21.44], [0.646, 2.697, 14.769], [9.539, 0.167, 19.689], [6.067, -0.19, 19.811], [7.797, 3.732, 21.635], [7.8, 8.98, 21.63], [0.7, 7.873, 18.078], [2.546, 6.218, 23.398], [6.693, 3.296, 15.995], [2.542, 0.964, 23.383], [0.795, 3.733, 21.64], [6.049, 6.216, 23.393], [2.443, 8.91, 18.031], [2.81, 2.162, 19.145], [4.291, 3.729, 21.63], [7.794, 2.26, 23.022], [9.543, 3.408, 23.454], [4.331, 0.84, 19.317], [0.422, 2.863, 18.725], [0.792, 6.26, 21.444], [0.059, 4.141, 13.507], [6.406, 1.943, 14.872], [9.497, 5.525, 13.335], [4.694, 1.302, 11.709], [8.1, 8.04, 16.577], [-0.062, 6.78, 14.492], [1.346, 8.046, 14.936], [0.901, 5.176, 17.71], [2.484, 5.014, 19.777], [6.254, 5.069, 14.083], [8.928, 8.003, 19.203], [8.518, 9.232, 14.067], [4.269, 4.52, 17.96], [3.683, 7.247, 17.364], [3.206, 0.688, 15.475], [3.816, 3.016, 12.47], [6.085, 9.107, 17.0], [2.618, 6.799, 14.998], [2.475, 2.094, 13.852], [2.36, 9.222, 15.921], [8.968, 7.81, 15.029], [2.129, 2.544, 16.358]]}, "notes_on_the_results": {"known_limit": "Where our DFT code holds a lanthanide's 4f shell in the core, it uses pslibrary's PAW files with an added f projector. That projector was set by agreement with VASP, so a repeat in VASP isn't wholly independent. "}, "run_times": ["melt and quench of 2 cells with the learned potential PET-MAD, 64 runs (166 atoms): 1,964 to 5,375 s each on 4 vCPUs (AMD EPYC, Intel Xeon).", "r²SCAN relaxation in our DFT code, 128 runs (166 atoms): 105 to 1,311 s each on 16 vCPUs (AMD EPYC, Intel Xeon).", "HSE06 single point in our DFT code, 4 runs (166 atoms): 472 to 553 s each on 16 vCPUs (AMD EPYC)."]}